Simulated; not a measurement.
{"formula": "Pb4(BO3)2(SO4)", "space_group": "P2_1/c", "property": "relaxed structure and ground state", "method": {"name": "rVV10", "program": "VASP 6.6.1", "in_general": "The crystal is relaxed with density functional theory in VASP, a plane-wave PAW code, using rVV10, a nonlocal van der Waals functional, with spin. DFT starts from a learned potential's guess (PET-MAD or PET-OMat) where that lies near the starting structure, and from the starting structure too where the guess goes far. A few collinear magnetic orders are tried wherever a moment survives, and the relaxation keeps the starting symmetry unless such an order lowers it. All this is at 0 K, for perfectly ordered crystals, without zero-point energy, spin–orbit coupling or a Hubbard U. VASP gives the energies, forces and stresses, and our own optimiser moves the atoms and the cell, with the stress corrected for the finite cutoff.", "caveats": ["Spin–orbit coupling, which is left out, may narrow this gap. In our tests on 186 insulators with lead, pooled over methods from PBE and r²SCAN to hybrids and G₀W₀, it took 0.3 eV off the gap in the median, and up to 1.4."]}, "values": {"volume_Å3_per_atom": 14.96, "density_g_per_cm3": 6.81, "formation_energy_eV_per_atom": -1.778, "band_gap_eV": 2.74, "least_direct_gap_eV": 2.94, "magnetic_order": "none"}, "structure": {"cell": {"a": 6.939, "b": 16.124, "c": 9.715, "beta": 110.64}, "sites": [["Pb", "4e", -0.006, 0.1798, 0.4233], ["Pb", "4e", 0.1416, 0.0614, 0.7984], ["Pb", "4e", 0.3526, 0.0733, 0.2013], ["Pb", "4e", 0.4457, 0.6716, 0.9043], ["B", "4e", 0.2039, 0.2459, 0.2294], ["B", "4e", 0.2609, 0.5031, 0.9987], ["S", "4e", 0.2788, 0.6306, 0.5077], ["O", "4e", 0.0526, 0.2008, 0.7407], ["O", "4e", 0.0756, 0.596, 0.5006], ["O", "4e", 0.1828, 0.5058, 0.845], ["O", "4e", 0.2323, 0.0666, 0.5741], ["O", "4e", 0.2617, 0.2445, 0.1076], ["O", "4e", 0.2842, 0.1849, 0.3377], ["O", "4e", 0.2972, 0.7214, 0.5497], ["O", "4e", 0.3032, 0.6209, 0.3606], ["O", "4e", 0.3694, 0.5715, 0.0731], ["O", "4e", 0.4489, 0.5855, 0.6258]], "relaxed_in": "rVV10", "starting_structure": "a measured one from the Crystallography Open Database", "before_relaxation": {"space_group": "P2_1/c", "cell": {"a": 6.936, "b": 15.878, "c": 9.605, "beta": 110.77}, "sites": [["Pb", "4e", 0.0065, 0.1779, 0.4249], ["Pb", "4e", 0.1447, 0.0603, 0.7964], ["Pb", "4e", 0.3497, 0.0714, 0.2047], ["Pb", "4e", 0.4379, 0.6756, 0.9053], ["B", "4e", 0.2041, 0.2479, 0.2257], ["B", "4e", 0.263, 0.5039, 0.9989], ["S", "4e", 0.2847, 0.6338, 0.512], ["O", "4e", 0.0576, 0.1973, 0.7388], ["O", "4e", 0.0853, 0.5986, 0.4966], ["O", "4e", 0.1791, 0.5066, 0.8438], ["O", "4e", 0.2309, 0.0648, 0.5754], ["O", "4e", 0.2607, 0.2471, 0.1042], ["O", "4e", 0.2796, 0.1848, 0.3329], ["O", "4e", 0.2956, 0.7232, 0.5596], ["O", "4e", 0.3177, 0.631, 0.369], ["O", "4e", 0.3844, 0.5701, 0.0724], ["O", "4e", 0.4489, 0.589, 0.6284]]}}, "measured": ["Measured at 294 K: a = 6.936 Å, b = 15.878 Å, c = 9.605 Å and β = 110.77° (Ruan et al., Journal of Solid State Chemistry, 2018; COD 1561146). The relaxed volume is 2.8% larger. In the measured cell, the relaxed fractional coordinates put every atom within 0.20 Å of its measured place."], "notes_on_the_results": {"notes": ["Relaxed Pb₄(BO₃)₂(SO₄): space group P2_1/c, 68 atoms in the primitive cell, 14.96 Å³ per atom, 6.81 g/cm³", "Neighbours: Pb1 and Pb3 have 7 O at 2.35 to 2.98 Å [more O from 3.08 Å]. Pb2 has 5 O at 2.35 to 2.91 Å [1 more O at 3.13 Å]. Pb4 has 5 O at 2.47 to 2.75 Å [1 more O at 3.05 Å]. B1 and B2 have 3 O at 1.38 to 1.40 Å. S has 4 O (1 at 1.49 and 3 at 1.51 Å). O1 has 1 B at 1.39 Å and 3 Pb (1 at 2.35, 1 at 2.74 and 1 at 2.98 Å). O2, O7, O8 and O10 have 1 S at 1.49 to 1.51 Å and 2 Pb at 2.66 to 2.96 Å. O3 and O9 have 1 B at 1.39 to 1.40 Å and 2 Pb at 2.35 to 2.49 Å. O4 and O6 have 1 B at 1.39 to 1.40 Å and 3 Pb at 2.38 to 2.75 Å. O5 has 1 B at 1.38 Å and 3 Pb (1 at 2.41, 1 at 2.47 and 1 at 2.91 Å). The shortest Pb–B distance is 2.96 Å and Pb–Pb 3.65 Å.", "DFT ends in this structure both from the starting structure and from a learned potential's guess.", "Formation energy: −1.778 eV per atom, from fcc Pb (space group Fm-3m), α-rhombohedral B (space group R-3m), orthorhombic S₈ (space group Fddd) and O₂ molecules.", "Magnetism: no moments survive from a start with parallel spins.", "Band gap (rVV10): 2.74 eV, indirect, from the zone-boundary point k = (0, 0.5, 0.5) to Γ. The least direct gap is 2.94 eV, at Γ. Spin–orbit coupling, which is left out, may narrow this gap. In our tests on 186 insulators with lead, pooled over methods from PBE and r²SCAN to hybrids and G₀W₀, it took 0.3 eV off the gap in the median, and up to 1.4. Here k is in the reciprocal axes of the conventional cell."]}, "run_times": {"this_calculation": ["The learned potential PET-MAD, first guess at the structure, which DFT may not use (68 atoms): 17 s on 4 vCPUs (Intel Xeon).", "VASP, rVV10 single point, 2 runs (68 atoms, 6 k-points, spin-polarised, light settings): 10 to 18 min each on 32 vCPUs (AMD EPYC).", "The learned potential PET-OMat, finite-difference Hessian to precondition DFT's relaxation, 3 runs (68 atoms): 23 to 28 s each on 4 vCPUs (Intel Xeon), summing to 77 s.", "VASP, rVV10 relaxation, 3 runs (68 atoms): from 45 min (6 k-points, 8 steps) to 53 min (24 k-points, 3 steps) on 32 vCPUs, summing to 2.4 h.", "VASP, rVV10 single point with band energies (68 atoms, 12 k-points, bands at 74 k-points): 75 min on 32 vCPUs (AMD EPYC).", "Together these used 133 vCPU-hours."]}}